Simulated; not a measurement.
{"formula": "Ag13Au3", "space_group": "Amm2", "property": "electric field gradients and quadrupole couplings", "method": {"name": "r²SCAN", "program": "dft", "known_error": "In our tests on 74 crystals, 83 quadrupole couplings of various elements lay typically 10% from the measured ones, and within 25% four times in five, though small ones can be far off."}, "notes": ["Spin–orbit coupling is left out, which can move the gradients at and beside Au. In our tests it moved some heavy elements' by next to nothing, and Bi's in Bi₂Se₃ by over half."], "caution": "Some of these results are doubtful; see the notes after them.", "structure": {"cell": {"a": 8.233, "b": 8.203, "c": 8.208}, "sites": [["Ag", "2a", 0, 0, 0.0004], ["Ag", "2a", 0, 0, 0.5001], ["Ag", "2b", 0.5, 0, 0], ["Ag", "4c", 0.2498, 0, 0.2501], ["Ag", "4d", 0, 0.2496, 0.2502], ["Ag", "4e", 0.5, 0.2497, 0.2497], ["Ag", "8f", 0.2498, 0.2498, 0.0003], ["Au", "2b", 0.5, 0, 0.4987], ["Au", "4c", 0.2495, 0, 0.7507]], "relaxed_in": "r²SCAN", "starting_structure": "a calculated one from the Alexandria database"}, "values": {"sites": null}, "ground_state": {"method": "r²SCAN", "program": "dft", "energy_above_hull_meV_per_atom": 6, "magnetic_order": "none"}, "notes_on_the_results": {"notes": ["The gradients are for atoms at rest. Vzz is the tensor's principal value of largest size, in 10²¹ V/m², and η its asymmetry. C_Q is the size of eQVzz/h, for ¹⁹⁷Au, which has spin 3/2 and Q = +547 mb (Stone, IAEA, INDC(NDS)-0833, 2021). A site's number counts its element's sites in the structure's order. None is given as a value, since a gradient at Au didn't settle.", "At Au1, Vzz = +2.48 along b and η = 0.30, so ¹⁹⁷Au has C_Q = 32.8 MHz and its NQR line at 16.6 MHz. A coarser mesh of k-points changes it by 23%.", "The gradient at Au2 didn't settle, since its Vzz of about −2.44 changes by 0.86 on a coarser mesh of k-points.", "By Löwdin's projections, Au1's d orbitals hold 9.80 electrons, and dxy + dx²−y² − (dxz + dyz)/2 − dz² is 0.00, with z along the axis of Vzz. These counts move charge from anions to cations, so they compare only between sites with like neighbours, and to about 0.03 electron. A positive imbalance makes Vzz more positive, but uneven p orbitals, which aren't counted, often outweigh it.", "Vzz at other sites: Ag1 +1.78, Ag2 +1.32, Ag3 +1.73, Ag4 −1.93, Ag5 +1.49, Ag6 −2.16, Ag7 −2.29. Vzz at Ag2 is unsure, since it changes much with the k-points.", "At another element's site that isn't called unsure, a coarser mesh of k-points may change the gradient by up to a quarter, or by 0.04 × 10²¹ V/m² where it is small."]}, "run_times": {"this_property": ["r²SCAN single point with electric field gradients, 2 runs (16 atoms, 800 eV cutoff): 1.8 min (360 k-points) and 3.1 min (640 k-points) on 16 vCPUs (Intel Xeon).", "r²SCAN single point (16 atoms, 360 k-points): 26 s on 16 vCPUs (AMD EPYC).", "Together these used 85 vCPU-minutes."]}}